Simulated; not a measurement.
{"formula": "LaTaON2", "space_group": "Fmmm", "property": "electronic permittivity and Born charges", "method": {"name": "HSE06 perturbation theory, with the ions held, on the structure from r²SCAN", "program": "dft", "known_error": "In our tests of HSE06 on 19 crystals without moments, the electronic permittivity was typically 2% from the measured one, and at worst 35% too low."}, "notes": ["The indices and the reflectance, at normal incidence, hold well below the gap and above the vibrations, and the polarisability is by Clausius and Mossotti's relation. A single permittivity is a mean over directions, and the single index and the reflectance follow from the mean electronic permittivity. The principal indices are listed lowest first, and the birefringence is their spread.", "Tensors have x along a and y in the plane of a and b, and a Born tensor is that of the atom at its site's listed position, with a row for each direction of the field. An element's sites are numbered in the structure's order.", "The values leave out spin–orbit coupling."], "caution": "Some of these results are doubtful; see the notes after them.", "structure": {"cell": {"a": 7.911, "b": 8.031, "c": 8.268}, "sites": [["La", "8i", 0, 0, 0.2459], ["Ta", "8e", 0.25, 0.25, 0], ["O", "8h", 0, 0.3103, 0], ["N", "8f", 0.25, 0.25, 0.25], ["N", "8g", 0.1901, 0, 0]], "relaxed_in": "r²SCAN", "starting_structure": "a calculated one from the Materials Project"}, "values": {"electronic_permittivity": 8.77, "refractive_index": 2.96, "principal_refractive_indices": [2.599, 3.116, 3.139], "birefringence": 0.54, "reflectance_below_the_gap": 0.245, "electronic_polarisability_Å3_per_formula_unit": 11.3, "electronic_permittivity_tensor": [[6.75, 0, 0], [0, 9.71, 0], [0, 0, 9.86]], "born_charges_e": [{"site": "La", "mean": 4.14, "tensor": [[4.49, 0, 0], [0, 3.68, 0], [0, 0, 4.25]]}, {"site": "Ta", "mean": 9.04, "tensor": [[6.36, 0.04, 0], [1.35, 10.41, 0], [0, 0, 10.35]]}, {"site": "O", "mean": -3.52, "tensor": [[-5.18, 0, 0], [0, -2.45, 0], [0, 0, -2.92]]}, {"site": "N1", "mean": -4.76, "tensor": [[-2.84, 0, 0], [0, -3.69, 0], [0, 0, -7.75]]}, {"site": "N2", "mean": -4.9, "tensor": [[-2.83, 0, 0], [0, -7.94, 0], [0, 0, -3.94]]}]}, "ground_state": {"method": "r²SCAN", "program": "dft", "energy_above_hull_meV_per_atom": 50, "magnetic_order": "none"}, "notes_on_the_results": {"notes": ["Where the gap without exact exchange is narrow or closed, as it is here, HSE06's electronic permittivity can be far off.", "The structure's stability wasn't tested in HSE06. In r²SCAN a vibration at Γ is imaginary, at 205i cm⁻¹.", "The remaining notes are on the crystal's structure and ground state.", "The crystal's relaxation began in space group C2/m with 10 atoms in the primitive cell, and ended within 0.03 Å of the higher symmetry of space group Fmmm.", "The crystal lies 50 meV per atom above another structure of this formula, one from OQMD in space group P1.", "At its size, the gap in r²SCAN is typically 20 to 40% too narrow, by our tests, and can be under half the real one."]}, "run_times": {"this_property": ["HSE06 single point (10 atoms, 4×4×4 k-mesh): 20 s on 16 vCPUs (AMD EPYC).", "HSE06 DFPT permittivity and Born charges with their ground state (10 atoms, 4×4×4 k-mesh, 8×8×8 k-mesh for the field's response in a reduced basis, 3×3×3 k-mesh for the exact exchange in that response): 15 min on 16 vCPUs (AMD EPYC).", "Together these used 4.0 vCPU-hours."]}}